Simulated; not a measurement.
{"formula": "Sc4GeSe2S", "space_group": "P2/m", "property": "Bader charges", "method": {"name": "r²SCAN, with Bader's analysis of the density", "program": "our DFT code", "known_error": "In our tests on over 100 crystals, our DFT code's and VASP's mean charges of an element differed by 0.01 e in the median, and by about 0.3 e at most, in perchlorates, where our DFT code's match a calculation with all the electrons."}, "notes": ["A Bader charge is not an oxidation state: in a salt it's usually smaller, and in an alloy it also counts how the atoms share the space.", "Our own script averages the atoms' charges, and gives any maximum of the density on a bond between two like atoms of a non-metal or metalloid to those atoms.", "Electrons between the atoms, as in an electride, count as an atom's unless the density has a maximum there."], "structure": {"cell": {"a": 6.613, "b": 3.819, "c": 6.692, "beta": 109.29}, "sites": [["Sc", "2m", 0.2563, 0, 0.7708], ["Sc", "2n", 0.2438, 0.5, 0.2343], ["Ge", "1a", 0, 0, 0], ["Se", "1f", 0, 0.5, 0.5], ["Se", "1g", 0.5, 0, 0.5], ["S", "1e", 0.5, 0.5, 0]], "relaxed_in": "r²SCAN", "starting_structure": "a calculated one from the Alexandria database"}, "values": {"mean_charges_e": {"Sc": 1.62, "Ge": -1.96, "Se": -1.45, "S": -1.62}, "mean_basin_volumes_Å3": {"Sc": 11.3, "Ge": 29.5, "Se": 29.4, "S": 26.0}}, "ground_state": {"method": "r²SCAN", "program": "our DFT code", "energy_above_hull_meV_per_atom": 13, "magnetic_order": "none"}, "run_times": {"this_property": ["Our DFT code, r²SCAN single point with Bader charges (8 atoms, 560 k-points): 12 s on 16 vCPUs (AMD EPYC)."]}}